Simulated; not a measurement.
{"material": "amorphous SiO₂/largely crystalline HfO₂ with an oxide layer of 75% Sr and 25% Ti", "family": "dipole layers between amorphous silica and largely crystalline hafnia", "design": {"dopant": "Ti", "codopant": "Sr", "share": 75}, "added_cations_1e14_per_cm2": {"Sr": 5.44, "Ti": 1.81}, "method": "Learned potentials made this structure. NEP89 quenched the two films, and PET-MAD relaxed them, and then, with every mass set to 25 u, melted the middle of the stack at 5000 K, held it at 3200 K for 4.5 ps, cooled it to 1400 K in 9 ps and then to 100 K, and relaxed it. r²SCAN at 500 eV (PAW, Γ point, dipole correction) then relaxed it for up to 12 steps, towards 0.12 eV/Å. Atoms tagged 0 stayed where the potentials put them, and those tagged 2 moved as one body. The undoped stacks' and crystalline oxides' values were calculated beforehand in the DFT code, with the same PAW files. A threshold shift is the vacuum step of a blank, which is the same stack with a layer of HfO₂, less this stack's.", "check_against_measurements": "This method missed its check: for six elements, differences between mean shifts were 0.32 V off, where 0.25 was allowed and predicting no change gives 0.44. That supports a large change's direction, and not its size. The other quantities are unchecked. Measured with Sr alone, in other stacks: the most negative of five caps of unknown dose (Kirsch et al., Applied Physics Letters, 2008), whose shifts were 0.25 to 0.6 V in size (Sivasubramani et al., VLSI Symposium 2007). Measured with Ti alone, in other stacks: about +0.25 V for 1 nm of its oxide (Maeng et al., Applied Physics Letters 96, 082905, 2010).", "limits": "There is no silicon channel, gate metal or fixed charge, and the layer was put at the interface by hand. The potentials have no explicit long-range electrostatics. PET-MAD's energies favour large dipoles more than r²SCAN's do, so it probably exaggerates differences between layers. The slab's free faces can set its gap. The melt's height is fixed by an assumed volume for each oxide, which the added thickness mostly repeats.", "note": "This is one small glass. Its step scatters from glass to glass by 0.6 to 1.2 V, depending on the layer, so only the mean of many is a prediction. A state's shares are as the DFT code divides it among the atoms, and another division would give other shares.", "zero_of_the_shifts": "The blank only adds HfO₂ to HfO₂, which should shift nothing, yet its vacuum step lies 0.26 ± 0.05 V from that of the stack with no layer, for an unknown cause. So the zero of these shifts is unsure by about that much, and those from the blank were mostly more negative than the measured ones.", "threshold_shift_of_all_cells_V": {"mean": -0.927, "standard_error": 0.08, "cells": 128, "mean_from_the_stack_with_no_layer": -0.662}, "r2SCAN": {"vacuum_step_hafnia_less_silica_eV": -0.049, "slab_gap_eV": 3.662, "highest_filled_state_shares": {"O": 0.95, "Si": 0.02, "Hf": 0.01, "Sr": 0.02, "Ti": 0.0}, "lowest_empty_state_shares": {"O": 0.53, "Si": 0.11, "Hf": 0.05, "Sr": 0.1, "Ti": 0.21}, "threshold_shift_V": -1.339, "largest_force_left_eV_per_angstrom": 0.484, "dopants": {"Sr": {"effective_coordination_number": 5.1, "oxygen_bond_angstrom": 2.493, "share_of_its_oxygens_on_Si": 0.38, "share_of_its_oxygens_on_Hf": 0.62}, "Ti": {"effective_coordination_number": 3.81, "oxygen_bond_angstrom": 1.833, "share_of_its_oxygens_on_Si": 0.22, "share_of_its_oxygens_on_Hf": 0.56}}, "Si_O_Si_bridges": 43, "oxygens_on_one_Si": 10, "O_O_bonds": 0}, "structure_from_the_learned_potentials": {"cell_angstrom": [10.5, 10.5, 29.0], "elements": "O O O Si O O Si Si O O O O O O Si O O Si Si O O O Si O O Si Si Si Si O O O Si Si O O O O O O O O O Si O Si O O O O O O Si Si Si O Si O Si O Si O O Si O Si Si O O O O O O O Hf O O O Hf O O O Hf O O O O Hf Hf Hf O Hf Hf Hf O Hf Hf O Hf O Hf Hf O O O Hf Hf O O O O O Hf O O O Hf O O O Hf Hf O Hf O Hf Hf O O O O O O O O O Hf O O O O O O O O O Sr O Sr O Sr O O Sr O O Sr Ti Sr O Ti O", "tags": "001010111011001110000110000011110101011110001100110011000111111100001100212122211211121222112121112111212212211112122212222121111112221122221212111111111111111111", "positions_angstrom": [[1.993, 1.491, 8.804], [4.124, 2.274, 7.408], [1.895, 9.491, 12.075], [9.264, 4.665, 5.883], [7.781, 1.42, 9.898], [5.684, 2.677, 5.376], [4.852, 8.983, 9.158], [3.586, 3.712, 11.22], [9.473, 2.185, 11.85], [8.797, 4.752, 7.438], [4.118, 8.294, 12.795], [1.026, 5.724, 9.584], [2.145, 7.383, 7.868], [10.11, 0.345, 8.56], [6.322, 4.8, 10.753], [8.266, 7.529, 9.606], [3.621, 3.325, 9.669], [0.971, 0.713, 7.797], [4.201, 2.12, 5.802], [4.209, 0.537, 5.44], [8.827, 8.846, 5.893], [3.717, 2.371, 12.118], [8.567, 0.195, 9.145], [0.707, 1.694, 6.514], [6.186, 9.282, 5.872], [2.077, 8.446, 6.635], [9.853, 7.606, 6.203], [4.667, 9.713, 6.26], [3.801, 2.251, 13.776], [5.536, 7.518, 8.629], [7.233, 3.652, 11.478], [6.595, 4.564, 9.151], [0.854, 7.152, 8.832], [8.354, 2.666, 10.801], [7.365, 2.613, 7.507], [4.854, 4.658, 11.412], [4.688, 10.034, 7.849], [3.544, 8.878, 10.095], [9.027, 7.931, 12.144], [0.348, 8.133, 10.048], [2.526, 1.312, 14.115], [10.065, 7.369, 7.829], [2.804, 2.816, 5.229], [7.881, 3.848, 8.425], [7.02, 10.266, 13.711], [9.422, 1.954, 13.536], [1.689, 9.894, 7.24], [1.978, 3.761, 7.506], [2.128, 4.297, 11.54], [6.521, 6.41, 10.996], [3.549, 8.567, 5.96], [7.71, 10.076, 7.896], [3.005, 8.411, 11.665], [1.338, 5.7, 11.203], [2.926, 2.761, 8.375], [8.186, 3.61, 5.21], [1.425, 3.113, 6.12], [6.132, 9.067, 10.28], [6.754, 1.14, 14.472], [7.008, 0.907, 16.026], [6.678, 7.561, 9.817], [10.132, 0.547, 13.813], [5.265, 1.809, 14.203], [9.329, 8.298, 10.609], [9.304, 6.249, 5.466], [7.235, 2.443, 5.885], [7.643, 9.903, 6.286], [7.726, 0.898, 5.594], [8.983, 3.54, 9.588], [2.373, 6.897, 11.469], [0.268, 4.088, 5.55], [0.856, 7.983, 5.651], [8.352, 4.882, 23.737], [9.63, 1.331, 20.175], [1.807, 3.129, 23.361], [8.819, 5.456, 17.735], [8.349, 1.382, 23.733], [0.336, 10.13, 21.976], [9.722, 8.379, 22.263], [4.259, 1.362, 20.138], [6.173, 8.128, 16.245], [0.334, 3.131, 21.974], [5.201, 8.331, 18.005], [9.639, 4.961, 20.106], [0.959, 6.882, 18.621], [3.059, 10.137, 21.778], [3.858, 8.338, 20.028], [1.808, 10.13, 23.364], [1.808, 6.628, 23.357], [7.059, 6.629, 23.365], [9.884, 3.001, 18.248], [0.206, 4.853, 18.17], [4.474, 8.382, 22.26], [3.007, 10.255, 19.59], [3.102, 8.382, 23.73], [8.113, 10.241, 19.718], [8.31, 6.509, 19.579], [9.249, 10.323, 18.035], [7.055, 3.129, 23.362], [3.92, 9.92, 17.848], [8.213, 3.133, 19.594], [7.502, 6.579, 16.473], [0.659, 1.38, 23.79], [6.527, 6.778, 18.586], [3.102, 4.879, 23.728], [9.722, 1.38, 22.262], [1.399, 2.817, 15.311], [5.911, 8.383, 23.79], [5.584, 3.128, 21.972], [1.141, 9.743, 19.065], [7.888, 2.225, 13.933], [3.269, 3.595, 14.523], [3.195, 3.137, 19.647], [3.061, 6.631, 21.774], [3.889, 6.631, 17.986], [5.586, 6.631, 21.975], [4.469, 1.379, 22.262], [0.661, 4.882, 23.787], [9.245, 8.343, 20.122], [8.31, 10.13, 21.779], [7.057, 10.13, 23.362], [9.72, 4.88, 22.262], [8.352, 8.38, 23.735], [5.73, 4.796, 18.446], [0.661, 8.377, 23.788], [2.784, 6.489, 19.626], [0.232, 1.149, 18.369], [4.187, 3.466, 17.965], [8.746, 7.838, 17.626], [4.271, 4.978, 20.127], [0.598, 7.421, 14.168], [8.309, 6.63, 21.779], [0.336, 6.629, 21.968], [5.91, 4.88, 23.787], [7.089, 4.842, 20.028], [10.408, 3.131, 14.089], [4.473, 4.88, 22.258], [5.908, 1.379, 23.788], [3.055, 3.125, 21.775], [3.101, 1.381, 23.738], [1.815, 4.626, 19.45], [8.306, 3.133, 21.778], [6.953, 3.316, 18.056], [5.588, 10.131, 21.969], [8.282, 6.76, 14.615], [0.001, 5.619, 12.087], [8.657, 9.681, 15.68], [8.908, 9.837, 10.46], [3.601, 5.497, 15.884], [6.466, 9.474, 18.97], [1.665, 9.596, 14.582], [7.134, 1.453, 19.802], [1.332, 4.424, 16.511], [5.639, 1.337, 17.851], [1.967, 1.636, 19.221], [0.464, 8.867, 16.516], [6.396, 8.164, 13.145], [9.776, 6.74, 13.404], [1.313, 1.115, 11.668], [0.941, 1.359, 16.489], [10.459, 8.497, 18.103], [5.966, 5.312, 16.454]]}, "structure_after_r2SCAN": {"cell_angstrom": [10.5, 10.5, 29.0], "elements": "O O O Si O O Si Si O O O O O O Si O O Si Si O O O Si O O Si Si Si Si O O O Si Si O O O O O O O O O Si O Si O O O O O O Si Si Si O Si O Si O Si O O Si O Si Si O O O O O O O Hf O O O Hf O O O Hf O O O O Hf Hf Hf O Hf Hf Hf O Hf Hf O Hf O Hf Hf O O O Hf Hf O O O O O Hf O O O Hf O O O Hf Hf O Hf O Hf Hf O O O O O O O O O Hf O O O O O O O O O Sr O Sr O Sr O O Sr O O Sr Ti Sr O Ti O", "tags": "001010111011001110000110000011110101011110001100110011000111111100001100212122211211121222112121112111212212211112122212222121111112221122221212111111111111111111", "positions_angstrom": [[1.993, 1.491, 8.804], [4.124, 2.274, 7.408], [1.978, 9.276, 12.111], [9.264, 4.665, 5.883], [7.827, 1.429, 9.936], [5.684, 2.677, 5.376], [4.905, 8.997, 9.137], [3.642, 3.618, 11.217], [9.566, 2.354, 11.839], [8.797, 4.752, 7.438], [4.245, 8.238, 12.779], [1.022, 5.72, 9.585], [2.145, 7.383, 7.868], [10.11, 0.345, 8.56], [6.336, 4.81, 10.75], [8.265, 7.522, 9.567], [3.657, 3.323, 9.643], [0.971, 0.713, 7.797], [4.201, 2.12, 5.802], [4.209, 0.537, 5.44], [8.827, 8.846, 5.893], [3.831, 2.249, 12.047], [8.572, 0.199, 9.153], [0.707, 1.694, 6.514], [6.186, 9.282, 5.872], [2.077, 8.446, 6.635], [9.853, 7.606, 6.203], [4.667, 9.713, 6.26], [3.9, 2.0, 13.697], [5.547, 7.513, 8.628], [7.294, 3.704, 11.462], [6.606, 4.576, 9.146], [0.854, 7.152, 8.832], [8.406, 2.704, 10.802], [7.365, 2.613, 7.507], [4.889, 4.598, 11.42], [4.688, 10.034, 7.849], [3.619, 8.905, 10.087], [8.988, 7.872, 12.084], [0.349, 8.137, 10.04], [2.583, 1.086, 13.983], [10.065, 7.369, 7.829], [2.804, 2.816, 5.229], [7.881, 3.848, 8.425], [7.284, 10.137, 13.515], [9.448, 2.178, 13.518], [1.689, 9.894, 7.24], [1.978, 3.761, 7.506], [2.19, 4.229, 11.528], [6.504, 6.426, 10.988], [3.549, 8.567, 5.96], [7.71, 10.076, 7.896], [3.16, 8.324, 11.609], [1.486, 5.669, 11.169], [2.926, 2.761, 8.375], [8.186, 3.61, 5.21], [1.425, 3.113, 6.12], [6.196, 9.117, 10.212], [6.931, 0.935, 14.359], [7.295, 0.703, 15.889], [6.684, 7.574, 9.822], [10.3, 0.845, 13.789], [5.333, 1.439, 14.15], [9.317, 8.279, 10.576], [9.304, 6.249, 5.466], [7.235, 2.443, 5.885], [7.643, 9.903, 6.286], [7.726, 0.898, 5.594], [9.005, 3.537, 9.549], [2.627, 6.795, 11.3], [0.268, 4.088, 5.55], [0.856, 7.983, 5.651], [8.81, 4.674, 23.746], [10.107, 1.127, 20.175], [2.266, 2.922, 23.37], [9.277, 5.403, 17.818], [8.808, 1.175, 23.741], [0.795, 9.923, 21.984], [10.181, 8.172, 22.271], [4.7, 1.171, 20.147], [6.444, 7.888, 16.189], [0.793, 2.924, 21.982], [5.617, 8.14, 18.019], [10.106, 4.748, 20.148], [1.44, 6.7, 18.619], [3.518, 9.93, 21.786], [4.338, 8.144, 20.014], [2.267, 9.923, 23.372], [2.267, 6.421, 23.365], [7.518, 6.422, 23.373], [10.31, 2.849, 18.319], [0.642, 4.685, 18.192], [4.933, 8.174, 22.268], [3.45, 10.063, 19.585], [3.561, 8.174, 23.738], [8.589, 10.011, 19.703], [8.738, 6.245, 19.69], [9.741, 10.116, 18.027], [7.514, 2.922, 23.37], [4.365, 9.726, 17.844], [8.668, 2.911, 19.64], [7.946, 6.5, 16.468], [1.118, 1.173, 23.798], [7.064, 6.651, 18.565], [3.561, 4.672, 23.736], [10.181, 1.173, 22.27], [1.42, 2.649, 15.172], [6.37, 8.176, 23.798], [6.043, 2.921, 21.98], [1.566, 9.598, 19.147], [7.866, 2.207, 13.819], [3.388, 3.34, 14.46], [3.672, 2.941, 19.64], [3.519, 6.424, 21.782], [4.376, 6.392, 18.016], [6.045, 6.424, 21.983], [4.928, 1.172, 22.27], [1.12, 4.675, 23.796], [9.652, 8.107, 20.036], [8.769, 9.923, 21.787], [7.516, 9.923, 23.37], [10.179, 4.673, 22.271], [8.811, 8.173, 23.744], [6.232, 4.634, 18.47], [1.12, 8.17, 23.796], [3.253, 6.287, 19.637], [0.681, 0.993, 18.379], [4.662, 3.326, 17.954], [9.368, 7.806, 17.105], [4.733, 4.773, 20.136], [0.478, 7.892, 14.165], [8.767, 6.423, 21.788], [0.795, 6.422, 21.976], [6.369, 4.672, 23.795], [7.521, 4.645, 20.092], [10.325, 3.369, 14.201], [4.932, 4.672, 22.266], [6.367, 1.172, 23.796], [3.514, 2.918, 21.783], [3.56, 1.174, 23.746], [2.279, 4.416, 19.418], [8.765, 2.926, 21.786], [7.42, 3.128, 18.103], [6.047, 9.924, 21.977], [8.478, 6.561, 14.507], [0.248, 5.738, 12.171], [9.375, 9.79, 15.583], [8.938, 9.83, 10.455], [4.077, 4.924, 16.091], [6.958, 9.306, 18.867], [2.484, 9.208, 14.561], [7.607, 1.225, 19.808], [1.637, 4.158, 16.482], [6.12, 1.128, 17.866], [2.532, 1.456, 18.95], [1.3, 8.79, 16.582], [6.532, 8.003, 13.376], [9.906, 6.868, 13.384], [1.228, 0.86, 11.764], [0.992, 1.232, 16.386], [10.984, 8.334, 17.999], [6.486, 5.097, 16.505]]}, "run_times": ["melt and quench of 2 cells with the learned potential PET-MAD, 64 runs (162 atoms): 2,042 to 5,028 s each on 4 vCPUs (AMD EPYC, Intel Xeon).", "r²SCAN relaxation, 128 runs (162 atoms): 118 to 1,230 s each on 16 vCPUs (AMD EPYC, Intel Xeon).", "HSE06 single point, 4 runs (162 atoms): 370 to 527 s each on 16 vCPUs (AMD EPYC)."]}